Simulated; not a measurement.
{"formula": "Mg6Pd2Pt", "space_group": "P-3m1", "property": "optical response and colour of a metal", "method": {"name": "r²SCAN", "program": "dft", "known_error": "In our tests on 21 metals, its reflectance near 633 nm missed the measured one by 4 percentage points in the median, but by 19 to 28 in copper, TiN and AuAl₂, and in an earlier test by 38 in VN."}, "notes": ["The spectrum is that of independent particles, without local fields or spin–orbit coupling. The free electrons' damping isn't calculated, but taken as 0.1 eV. The transitions between bands are smeared by 0.1 eV, and their lifetimes, which would smooth peaks and dips, are left out.", "A reflectance is a flat surface's at normal incidence, and the colour is that of its mirror reflection in daylight. They and ε are means over polarisations. The film is free-standing and has that mean ε, and the sunlight is AM1.5G. The sphere is far smaller than the wavelength, and a value for a range is a mean over photon energy.", "The lowest plasmon is taken as the first energy at which ε₁ rises through zero with an ε₂ under 2, or under 5 if that zero is sharp. The strongest peak of energy loss can lie far higher. Over 8 eV ε₁ often grazes zero, so the plasmon can be many eV wide, and another zero could have counted. Its energy hasn't been tested against measurement."], "values": {"unscreened_plasma_energy_of_free_electrons_eV": 6.4, "least_unscreened_plasma_energy_over_polarisations_eV": 6.13, "polarisation_of_plasmon_and_onset": "none, as they are those of the mean ε", "lowest_plasmon_eV": 8.65, "interband_onset_eV": null, "reflectance_percent": {"450 nm": 61, "550 nm": 66, "633 nm": 69, "650 nm": 69}, "permittivity_at_633_nm": {"ε1": -11, "ε2": 12}, "interband_ε2": {"0.5 eV": 55, "0.75 eV": 58, "1 eV": 26, "1.25 eV": 17, "1.5 eV": 11, "2 eV": 11, "3 eV": 7.2, "5 eV": 3.7}, "plasmonic_quality_−ε1/ε2_at_633_nm": 0.93, "colour_CIELAB": {"L*": 85, "a*": 1, "b*": 5, "C*": 5}, "sunlight_absorbed_by_an_opaque_piece_percent": 25, "daylight_through_a_10_nm_film_percent": 34, "width_of_hyperbolic_range_eV": 0.0, "absorption_of_a_small_sphere_in_water_um2_per_um3": {"400 to 700 nm": 24, "700 to 1350 nm": 3.3}, "mean_interband_ε2_from_800_to_2500_nm": 31}, "structure": {"cell": {"a": 4.586, "c": 8.647}, "sites": [["Mg", "2c", 0, 0, 0.2987], ["Mg", "2d", "1/3", "2/3", 0.0864], ["Mg", "2d", "1/3", "2/3", 0.437], ["Pd", "2d", "1/3", "2/3", 0.7532], ["Pt", "1a", 0, 0, 0]], "relaxed_in": "r²SCAN", "starting_structure": "a calculated one from the Alexandria database"}, "ground_state": {"method": "r²SCAN", "program": "dft", "energy_above_hull_meV_per_atom": 74, "magnetic_order": "none"}, "notes_on_the_results": {"notes": ["The free electrons' plasma energy is 6.40 eV (6.5 across c and 6.1 along c). With the transitions between bands, the lowest plasmon lies at 8.65 eV, where the mean ε₁ rises through zero and ε₂, with the free electrons' part, is 1.9.", "The mean ε₂ of the transitions between bands is already over 1 at 0.3 eV, the lowest energy that is looked at, so no onset is given. A clear window, in which it stays under 1 just above the plasmon, is looked for only where the plasmon lies under 5 eV.", "At 633 nm, depending on the polarisation, it reflects 70% across c and 67% along c, a contrast of 3 points.", "The absorption of a small sphere of it in water has no strong, clear peak between 0.5 and 5 eV, but rises to 135 μm² per μm³ by 5 eV. The sphere's plasmon needs ε₁ near −3.5 and a small ε₂."]}, "run_times": {"this_property": ["r²SCAN single point with independent-particle optics (9 atoms, 450 k-points, 122 bands, k·p interpolation between the k-points): 1.8 min on 4 vCPUs (Intel Xeon)."]}}